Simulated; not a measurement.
{"title": "Al(CH₃)₂* → AlCH₃* + CH₃(g), at a surface Sb atom on GaSb(110)", "sort": "desorption of a radical", "process": "epitaxy on GaSb from the vapour, or its doping, pretreatment or contamination", "equation": "Al(CH₃)₂* → AlCH₃* + CH₃(g)", "surface": "GaSb(110): unreconstructed, and the face of cleavage rather than the usual one of growth. It is clean but for the reacting site. The site is two bonded surface atoms (Ga and Sb), of which the first bears CH₃ and the second Al(CH₃)₂. The step takes place at the second of those two atoms. In the equation, * marks a group on the surface.", "series": [{"series": "desorption of a radical, as the reaction changes (crystal: GaSb; face: (110); cover of the other sites: none; other atom's group: CH₃; at a surface Sb atom)", "what_changes": "the reaction", "here": "Al(CH₃)₂* → AlCH₃* + CH₃(g)"}, {"series": "desorption of a radical, as the crystal changes (reaction: Al(CH₃)₂* → AlCH₃* + CH₃(g); face: (110); cover of the other sites: none; group's atom: the anion; other atom's group: CH₃)", "what_changes": "the crystal", "here": "GaSb, at a surface Sb atom"}], "method": {"slab": "The slab has 5 atomic layers, and was built at the bulk's r²SCAN+rVV10 lattice constants. Its lowest layer is held, as is the underside's ending of H. The top's reconstruction and cover were chosen, and weren't tested against others. For this record DFT relaxed all but the 24 held atoms of the slab's 85 (AlGa₃₀Sb₃₀C₃H₂₁), in a periodic cell of 12.95 by 12.21 Å at 90° (1.58 nm²) that is 27.5 Å high.", "dft": "Plane-wave PAW DFT in our DFT code, with a cutoff of 510 eV (around which the plane waves fade out), a 2×2 mesh of k-points shifted from Γ by 0.5 and 0.5 of a step, Gaussian smearing of 0.02 eV and a dipole correction. Each gas is one molecule in a box, at the same cutoff. Structures were converged on r²SCAN+rVV10's own forces, to 0.03 eV/Å unless a doubt says otherwise, by our optimiser, in which a learned potential only chooses the next point. Each energy is then a single point with a search for lower electronic states, magnetic ones included. The values in HSE06-D3(BJ), rev-vdW-DF2, RPBE and ωB97M-V are such single points on r²SCAN+rVV10's structures, and not those methods' own minima or saddles. RPBE has no dispersion term, so can put a state that dispersion binds, as it does a large adsorbed molecule, far too high.", "search": "Where a state's sites or forms were searched, that was done with the potential PET-MAD (PET-MAD-S 1.6, learned from r²SCAN without spin), with D3(BJ) added. DFT relaxed the lowest few, and its lowest is given, passing over any that were seen to have split or swapped atoms. A lower form may exist."}, "known_errors": ["Too few measurements were found to check this sort of step. Against the measured barrier to methyl's desorption from GaAs(001), whose face and coverage needn't be ours, r²SCAN+rVV10 was 0.37 eV too low (19% of its size). On the same structures the error was 0.26 eV (13%) in HSE06-D3(BJ), 0.36 eV (18%) in rev-vdW-DF2, 0.74 eV (38%) in RPBE.", "On our structures, mostly of non-metals, VASP's single points repeated 133 of r²SCAN+rVV10's barriers to 0.008 eV on average (1% of their mean size), and 159 reaction energies to 0.012 eV (1%). A finer k-mesh moved such values by under 0.01 eV on average (under 1%), and by 0.17 eV at most.", "Energies are electronic ones, extrapolated to no smearing, with no zero-point, thermal or entropy terms and no spin–orbit coupling. They hold for this slab and coverage, and the slab's size wasn't varied for this case."], "doubts": ["Some of these results are doubtful; see the notes after them."], "values": [{"quantity": "desorption energy", "definition": "The energy that it takes to break the Al–C bond and carry the radical to the gas, with the surface relaxed before and after. No path between the two was calculated.", "eV": {"r²SCAN+rVV10": 2.67, "HSE06-D3(BJ)": 2.92, "rev-vdW-DF2": 2.68, "RPBE": 2.08}, "agreement": "The slab's 3 methods with dispersion agree on the sign, and span 0.25 eV, or 9% of r²SCAN+rVV10's value. RPBE, without dispersion, has the same sign as r²SCAN+rVV10."}], "states": {"about": "All of these are r²SCAN+rVV10's, unless a key names another method. An atom's number is its place in the cell, and a bonded neighbour is any atom within about 1.3 times the sum of the covalent radii, which at a saddle can be a mere contact. Atoms' moments are Hirshfeld's. A slab's gap and edges are those of the whole thin slab at its k-points, surface states and underside included, so they aren't the material's own. Those points omit Γ, so they can overstate even the slab's gap, and serve only to compare states. Where a molecule has no bound empty level, its LUMO is a state of its box. The dipole is the whole cell's, and is positive where its positive end is on top.", "each": [{"state": "the surface before", "formula": "AlGa₃₀Sb₃₀C₃H₂₁", "forms_relaxed_by_dft": 2, "bonded_neighbours_Å": {"Al77": "C78 1.95, C82 1.95, Sb4 2.65", "C78": "H80 1.09, H81 1.09, H79 1.10, Al77 1.95"}, "bader_charges_e": {"Al77": 2.2, "C78": -0.79}, "gap_eV": {"r²SCAN+rVV10": 1.38, "HSE06-D3(BJ)": 1.74}, "band_edges_from_the_vacuum_eV": {"r²SCAN+rVV10": {"highest_filled": -4.76, "lowest_empty": -3.38}, "HSE06-D3(BJ)": {"highest_filled": -4.92, "lowest_empty": -3.18}}, "dipole_e_Å": 0.28, "positions_Å": "Sb4 2.21 4.49 15.99; Al77 2.05 2.32 17.50; C78 3.76 1.63 18.15; H79 4.10 2.26 18.99; H80 3.68 0.61 18.53; H81 4.56 1.68 17.41; C82 0.33 1.63 18.09"}, {"state": "the surface after", "formula": "AlGa₃₀Sb₃₀C₂H₁₈", "forms_relaxed_by_dft": 2, "bonded_neighbours_Å": {"Al77": "C78 1.96, Sb4 2.81, Sb6 2.92, Ga1 2.83"}, "bader_charges_e": {"Al77": 1.62}, "moments_muB": {"cell": 1.0, "Ga1": 0.24, "Al77": 0.21, "Sb13": 0.13}, "gap_eV": {"r²SCAN+rVV10": 0.55, "HSE06-D3(BJ)": 0.79}, "band_edges_from_the_vacuum_eV": {"r²SCAN+rVV10": {"highest_filled": -4.95, "lowest_empty": -4.4}, "HSE06-D3(BJ)": {"highest_filled": -5.11, "lowest_empty": -4.32}}, "dipole_e_Å": 0.11, "positions_Å": "Ga1 0.01 -0.05 15.82; Sb4 2.05 4.20 16.11; Sb6 -2.03 4.22 16.10; Al77 0.07 2.47 17.11; C78 -0.05 2.22 19.04"}, {"state": "CH₃ in the gas", "formula": "CH₃", "bonded_neighbours_Å": {"C1": "H4 1.08, H3 1.08, H2 1.08"}, "bader_charges_e": {"C1": -0.1}, "moments_muB": {"molecule": 1.0, "C1": 0.82}, "homo_lumo_gap_eV": {"r²SCAN+rVV10": 3.84, "HSE06-D3(BJ)": 4.4}}]}, "notes_on_the_results": {"doubts": ["As DFT relaxed the state “the surface after”, Ga1–Al77 and Sb6–Al77 formed."]}, "run_times": ["relaxations with the learned potential PET-MAD and D3(BJ), 2 runs (81 to 85 atoms): 62 to 127 s each on 8 vCPUs (AMD EPYC).", "r²SCAN+rVV10 relaxation in our DFT code, with the learned potential PET-MAD choosing the steps, 4 runs (81 to 85 atoms): 119 to 1,608 s each on 16 vCPUs (AMD EPYC, Intel Xeon).", "r²SCAN+rVV10 single point in our DFT code, with a search for lower electronic states, 4 runs (81 to 85 atoms): 163 to 510 s each on 16 vCPUs (AMD EPYC, AMD EPYC 9755, Intel Xeon).", "rev-vdW-DF2 single point in our DFT code, with a search for lower electronic states, 2 runs (81 to 85 atoms): 107 to 487 s each on 16 vCPUs (AMD EPYC, Intel Xeon).", "RPBE single point in our DFT code, with a search for lower electronic states, 2 runs (81 to 85 atoms): 87 to 362 s each on 16 vCPUs (AMD EPYC, Intel Xeon).", "HSE06-D3(BJ) single point in our DFT code, with a search for lower electronic states (85 atoms): 1,109 s on 16 vCPUs (AMD EPYC).", "a run of our DFT code that needed more memory (85 atoms): 4,327 s on 16 vCPUs (Intel Xeon).", "ωB97M-V single point in our DFT code, with a search for lower electronic states (85 atoms): 85 s on one H100.", "HSE06-D3(BJ) single point in our DFT code, with a search for lower electronic states (81 atoms): 459 s on 32 vCPUs (AMD EPYC).", "r²SCAN+rVV10 relaxation of a molecule in our DFT code, with the learned potential PET-MAD choosing the steps (4 atoms): 38 s on 8 vCPUs (AMD EPYC).", "r²SCAN+rVV10 single point of a molecule in our DFT code, with a search for lower electronic states (4 atoms): 19 s on 8 vCPUs (AMD EPYC).", "rev-vdW-DF2 single point of a molecule in our DFT code, with a search for lower electronic states (4 atoms): 12 s on 8 vCPUs (AMD EPYC).", "RPBE single point of a molecule in our DFT code, with a search for lower electronic states (4 atoms): 8 s on 8 vCPUs (AMD EPYC).", "HSE06-D3(BJ) single point of a molecule in our DFT code, with a search for lower electronic states (4 atoms): 12 s on 8 vCPUs (AMD EPYC).", "ωB97M-V single point of a molecule in our DFT code, with a search for lower electronic states (4 atoms): 27 s on 8 vCPUs (AMD EPYC)."]}